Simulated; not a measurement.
{"formula": "V2OF7", "space_group": "Cm", "property": "refractive index and optical absorption", "method": {"name": "r²SCAN+U+rVV10 by independent particles, moved to HSE06's gap, without excitons, local fields, phonons or spin–orbit coupling", "program": "dft", "known_error": "We have no test on magnets, and in our tests on 54 other crystals with direct gaps over 1.2 eV, it missed the refractive index measured below the gap by 3% on average."}, "notes": ["The onsets share the error of HSE06's gap. In our tests on seven magnetic oxides of Ti or V, HSE06's gap was 0.9 to 2.2 eV wider than the measured one.", "Coordinates of k are in the reciprocal axes of the conventional cell.", "The remaining notes are on the crystal's structure and ground state.", "In our tests on five chlorides and bromides, the gap in r²SCAN with a U was up to 1.5 eV too narrow. We have tested no fluoride, whose gap may be several eV too narrow.", "r²SCAN+U+rVV10 can choose the wrong magnetic order, or give one to a crystal that really has none.", "A U can give moments to a compound with one d electron that really has none, as it does the metal SrVO₃, and VO₂, whose ions really pair."], "caution": "Some of these results are doubtful; see the notes after them.", "structure": {"cell": {"a": 9.655, "b": 5.97, "c": 7.043, "beta": 135.95}, "sites": [["V", "2a", 0, 0, 0], ["V", "2a", 0.4899, 0, 0.4604], ["O", "2a", 0.1154, 0, 0.3063], ["F", "2a", 0.2363, 0, 0.076], ["F", "2a", 0.6308, 0, 0.391], ["F", "2a", 0.7359, 0, 0.8452], ["F", "4b", 0.4425, 0.269, 0.4855], ["F", "4b", 0.4557, 0.2282, 0.8817]], "relaxed_in": "r²SCAN+U+rVV10 (U = 1 eV on V)", "starting_structure": "a calculated one from the Alexandria database"}, "values": {"refractive_index_at_long_wavelengths": 1.63, "electronic_permittivity": 2.65, "refractive_index_at_589_nm": 1.65, "refractive_index_at_589_nm_by_polarisation": {"at 13° from a": 1.56, "at 33° from c": 1.69, "along b": 1.7}, "birefringence_at_long_wavelengths": 0.128, "birefringence_at_589_nm": 0.136, "abbe_number": 37, "onset_of_direct_absorption_at_1_per_μm_eV": 3.59, "onset_above_band_gap_eV": 0.11, "onset_of_direct_absorption_at_10_per_μm_eV": 6.53, "direct_absorption_at_589_nm_per_μm": 0, "efficiency_of_an_ideal_solar_cell_0.5_μm_thick_by_direct_absorption_percent": 0.3}, "ground_state": {"method": "r²SCAN+U+rVV10", "program": "dft", "energy_above_hull_meV_per_atom": 74, "magnetic_order": "ferromagnetic", "kind_of_order_is_decided_in_this_method": false}, "notes_on_the_results": {"notes": ["Every transition is moved up by 1.84 eV, which makes the least direct gap 3.58 eV, as in HSE06. The band gap in HSE06 is 3.48 eV, and without phonons nothing is absorbed between the two.", "The transition across r²SCAN+U+rVV10's least direct gap, at the zone-boundary point k = (0.5, 0.5, −0.5), is forbidden or nearly so: its Kane energy 2|p|²/m is under 0.01 eV. No transition at that point up to 3.0 eV higher has a mean Kane energy of 1 eV.", "Some polarisation reaches 1 per μm at 3.58 eV, but from 4.54 to 5.42 eV none does, and only at 6.23 eV do they all. The first polarisation lies along b and the last at 4° from c, 90° apart. In between, the strongest absorption falls back to 0.00 per μm, at 4.26 eV.", "Up to 11 eV, the mean ε₂, smoothed by 0.1 eV, has 6 peaks, of which the lowest in energy and the most prominent are 0.15 at 4.5 eV, 4.2 at 7.1 eV, 5.3 at 7.8 eV and 4.2 at 9.8 eV.", "The shift exceeds the gap that it corrects, so the strength of the absorption near the edge is uncertain. Where that absorption is strong, the index is uncertain too, even at long wavelengths. In a magnet one shift for all transitions is crude, and those within an ion's own shell, which colour many such crystals, are missing. Local fields would lower the index and the absorption most for light polarised perpendicular to its chains.", "A weaker band lies below the main absorption, and the onset at 1 per μm may be either's.", "The remaining notes are on the crystal's structure and ground state.", "The crystal's relaxation moved far from the starting structure.", "Another structure of this formula, one from the Materials Project in space group Pc, lies 47 meV per atom below the crystal.", "The magnetic order is undecided, since the lowest states are too close to rank with confidence.", "The gap depends on the order: in r²SCAN+U+rVV10 and on the same k-points, another state, with opposed spins and no net moment, has a gap that is 0.11 eV wider."]}, "run_times": {"this_property": ["HSE06 single point with band energies (10 atoms, 45 k-points, bands at 8 k-points, spin-polarised): 20 s on 16 vCPUs (AMD EPYC).", "r²SCAN+U+rVV10 single point with independent-particle optics (10 atoms, 360 k-points, 180-point k-mesh for the optics, 82 bands, k·p interpolation between the k-points, spin-polarised): 35 s on 16 vCPUs (AMD EPYC).", "r²SCAN+U+rVV10 single point with independent-particle optics (10 atoms, 360 k-points, 1 k-point for the optics, 25 empty bands, spin-polarised): 41 s on 16 vCPUs (AMD EPYC).", "Together these used 26 vCPU-minutes."]}}